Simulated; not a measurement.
{"series": "Wet etching of Ga(OH)₂(H₂O)–NHGa(OH)₂(H₂O), with 3 further water molecules", "what_changes": "the etchant", "about": "These values are gathered from the members' own records, and the series may have further members that aren't given here. A pair of members is compared in the methods that have both. The methods disagree on it if two put it in opposite orders, each by more than any stated margin, and it's otherwise too close to tell if one is within that margin. Signs are counted likewise. A percentage is null where the mean size is within the margin. Agreement between methods doesn't show that they're right.", "quantities": [{"quantity": "the free-energy barrier at 25 °C, in kJ/mol, as the largest rise from the separate reactants, their complex or an intermediate", "methods_and_checks": ["Each cluster is a free molecule, whose name gives the bond that breaks after a dash, or as atoms 1 and 2 of its SMILES, and one step's rate isn't a film's etch rate. The functionals' values are def2-TZVPD single points by PySCF 2.15.1, in SMD water unless another continuum is named, on B3LYP-D4's structures, which a learned potential proposed, and with B3LYP-D4's vibrations. Any CCSD(T) is Psi4 1.11's DLPNO, with MP2's correction to the basis limit and ωB97M-V's solvation. The separate reactants are the cluster alone, and the etchant with its waters, each at 1 mol/L but for water, which is pure. Every method's barrier is along the path whose top is the lowest found by ωB97M-V, though it may start from a minimum beside that path, and every method's highest free energy is on that same path, which needn't be the lowest by the other methods. These calculations missed their check against measurements. ωB97M-V's barriers are 13 kJ/mol (17%) off on average for molecules in water, and order 49 of 53 clearly different pairs rightly, but its differences are about as far off as the measured ones are large. Against films' etch rates it's 27 kJ/mol (30%) off for Si, Ge and their compounds, and 44 (54%) too low for metals' oxides. It orders only 24 of 35 clear pairs of films rightly, and wrongly makes nitride faster than silica in dilute HF, and Ge slower than Si in H₂O₂.", "A metal starts with at most four neighbours here, fewer than it has in many solids, and so may react far more easily than its film. Its levels include its uptake of water, which is taken to be fast, so they aren't like for like with a nonmetal's. It can take up only the case's own few waters, which it shares with any second metal, so it may still have too few.", {"for": ["OH⁻", "H₃O⁺ (hydrolysis)", "water, helped by NH₃"], "about": "Water's own path also runs in such a bath, so a barrier above water's doesn't mean that this etchant slows the step."}, {"for": ["two HF", "HF with H₃O⁺", "HF₂⁻ with NH₄⁺", "H₂SO₄", "HCl", "HBr"], "about": "The etchant's parts start together, and the cost of bringing them together from a dilute bath is left out."}], "members": [{"member": "water", "note": "Hydrolysis. The cluster's form has NH₂(Ga)(Ga) and OH(Ga) in place of the named form's NH(Ga)(Ga) and OH₂(Ga), since none was found that is clearly lower by ωB97M-V.", "ωB97M-V": 60.5, "PBE0-D3(BJ)": 66.8, "r²SCAN-D4": 59.6, "LC-ωPBE-D3(BJ)": 68.6, "ωB97M-V in C-PCM": 45.4}, {"member": "OH⁻", "note": "Hydrolysis. The cluster's form has NH₂(Ga)(Ga) and OH(Ga) in place of the named form's NH(Ga)(Ga) and OH₂(Ga), since none was found that is clearly lower by ωB97M-V.", "ωB97M-V": 63.2, "PBE0-D3(BJ)": 65.5, "r²SCAN-D4": 60.4, "LC-ωPBE-D3(BJ)": 67.2, "ωB97M-V in C-PCM": 59.6}, {"member": "H₃O⁺ (hydrolysis)", "note": "Hydrolysis. The cluster's form has NH₂(Ga)(Ga) and OH(Ga) in place of the named form's NH(Ga)(Ga) and OH₂(Ga), since none was found that is clearly lower by ωB97M-V.", "ωB97M-V": 64.8, "PBE0-D3(BJ)": 60.1, "r²SCAN-D4": 64.3, "LC-ωPBE-D3(BJ)": 66.2, "ωB97M-V in C-PCM": 57.2}, {"member": "HF", "note": "Binding first. The cluster's form has NH₂(Ga)(Ga) and OH(Ga) in place of the named form's NH(Ga)(Ga) and OH₂(Ga), since none was found that is clearly lower by ωB97M-V.", "ωB97M-V": 53.2, "PBE0-D3(BJ)": 45.4, "r²SCAN-D4": 51.4, "LC-ωPBE-D3(BJ)": 52.2, "ωB97M-V in C-PCM": 36.1}, {"member": "F⁻", "note": "Binding first. The cluster's form has NH₂(Ga)(Ga) and OH(Ga) in place of the named form's NH(Ga)(Ga) and OH₂(Ga), since none was found that is clearly lower by ωB97M-V.", "ωB97M-V": 52.9, "PBE0-D3(BJ)": 54.1, "r²SCAN-D4": 49.9, "LC-ωPBE-D3(BJ)": 55.9, "ωB97M-V in C-PCM": 41.5}, {"member": "HF₂⁻", "note": "Binding first. The cluster's form has NH₂(Ga)(Ga) and OH(Ga) in place of the named form's NH(Ga)(Ga) and OH₂(Ga), since none was found that is clearly lower by ωB97M-V.", "ωB97M-V": 56.9, "PBE0-D3(BJ)": 49.9, "r²SCAN-D4": 55.8, "LC-ωPBE-D3(BJ)": 57.1, "ωB97M-V in C-PCM": 46.7}, {"member": "two HF", "note": "Binding first. Its zero leaves out the coming together of HF and HF from a dilute bath, whose free energy is +4 kJ/mol by ωB97M-V at 1 mol/L, from three waters round each. The cluster's form has NH₂(Ga)(Ga) and OH(Ga) in place of the named form's NH(Ga)(Ga) and OH₂(Ga), since none was found that is clearly lower by ωB97M-V. Its record lists a doubt.", "ωB97M-V": 69.9, "PBE0-D3(BJ)": 61.9, "r²SCAN-D4": 68.3, "LC-ωPBE-D3(BJ)": 64.7, "ωB97M-V in C-PCM": 64.8}, {"member": "HF with H₃O⁺", "note": "Binding first. Its zero leaves out the coming together of HF and H₃O⁺ from a dilute bath, whose free energy is +21 kJ/mol by ωB97M-V at 1 mol/L, from three waters round each. The cluster's form has NH₂(Ga)(Ga) and OH(Ga) in place of the named form's NH(Ga)(Ga) and OH₂(Ga), since none was found that is clearly lower by ωB97M-V. Its record lists a doubt.", "ωB97M-V": 68.2, "PBE0-D3(BJ)": 65.0, "r²SCAN-D4": 69.5, "LC-ωPBE-D3(BJ)": 68.0, "ωB97M-V in C-PCM": 63.9}, {"member": "HF₂⁻ with NH₄⁺", "note": "Binding first. Its zero leaves out the coming together of HF₂⁻ and NH₄⁺ from a dilute bath, whose free energy is +11 kJ/mol by ωB97M-V at 1 mol/L, from three waters round each. The cluster's form has NH₂(Ga)(Ga) and OH(Ga) in place of the named form's NH(Ga)(Ga) and OH₂(Ga), since none was found that is clearly lower by ωB97M-V.", "ωB97M-V": 68.8, "PBE0-D3(BJ)": 53.4, "r²SCAN-D4": 66.3, "LC-ωPBE-D3(BJ)": 61.5, "ωB97M-V in C-PCM": 57.0}, {"member": "H₃PO₄", "note": "Binding first. The cluster's form has NH₂(Ga)(Ga) and OH(Ga) in place of the named form's NH(Ga)(Ga) and OH₂(Ga), since none was found that is clearly lower by ωB97M-V.", "ωB97M-V": 69.5, "PBE0-D3(BJ)": 65.9, "r²SCAN-D4": 68.1, "LC-ωPBE-D3(BJ)": 69.7, "ωB97M-V in C-PCM": 75.9}, {"member": "H₂PO₄⁻", "note": "Binding first. The cluster's form has NH₂(Ga)(Ga) and OH(Ga) in place of the named form's NH(Ga)(Ga) and OH₂(Ga), since none was found that is clearly lower by ωB97M-V.", "ωB97M-V": 56.9, "PBE0-D3(BJ)": 61.9, "r²SCAN-D4": 54.8, "LC-ωPBE-D3(BJ)": 63.9, "ωB97M-V in C-PCM": 42.5}, {"member": "H₂SO₄", "note": "Binding first. Its zero leaves out the coming together of HSO₄⁻ and H₃O⁺ from a dilute bath, whose free energy is +21 kJ/mol by ωB97M-V at 1 mol/L, from three waters round each. The cluster's form has NH₂(Ga)(Ga) and OH(Ga) in place of the named form's NH(Ga)(Ga) and OH₂(Ga), since none was found that is clearly lower by ωB97M-V.", "ωB97M-V": 80.3, "PBE0-D3(BJ)": 69.6, "r²SCAN-D4": 81.6, "LC-ωPBE-D3(BJ)": 76.6, "ωB97M-V in C-PCM": 78.8}, {"member": "HCl", "note": "Binding first. Its zero leaves out the coming together of Cl⁻ and H₃O⁺ from a dilute bath, whose free energy is +22 kJ/mol by ωB97M-V at 1 mol/L, from three waters round each. The cluster's form has NH₂(Ga)(Ga) and OH(Ga) in place of the named form's NH(Ga)(Ga) and OH₂(Ga), since none was found that is clearly lower by ωB97M-V.", "ωB97M-V": 54.3, "PBE0-D3(BJ)": 60.7, "r²SCAN-D4": 54.2, "LC-ωPBE-D3(BJ)": 62.3, "ωB97M-V in C-PCM": 37.3}, {"member": "HBr", "note": "Binding first. Its zero leaves out the coming together of Br⁻ and H₃O⁺ from a dilute bath, whose free energy is +25 kJ/mol by ωB97M-V at 1 mol/L, from three waters round each. The cluster's form has NH₂(Ga)(Ga) and OH(Ga) in place of the named form's NH(Ga)(Ga) and OH₂(Ga), since none was found that is clearly lower by ωB97M-V.", "ωB97M-V": 56.8, "PBE0-D3(BJ)": 63.7, "r²SCAN-D4": 57.2, "LC-ωPBE-D3(BJ)": 65.2, "ωB97M-V in C-PCM": 41.6}, {"member": "Cl⁻", "note": "Binding first. The cluster's form has NH₂(Ga)(Ga) and OH(Ga) in place of the named form's NH(Ga)(Ga) and OH₂(Ga), since none was found that is clearly lower by ωB97M-V.", "ωB97M-V": 53.3, "PBE0-D3(BJ)": 56.9, "r²SCAN-D4": 52.7, "LC-ωPBE-D3(BJ)": 60.8, "ωB97M-V in C-PCM": 46.1}, {"member": "NH₃", "note": "Binding first. The cluster's form has NH₂(Ga)(Ga) and OH(Ga) in place of the named form's NH(Ga)(Ga) and OH₂(Ga), since none was found that is clearly lower by ωB97M-V.", "ωB97M-V": 57.2, "PBE0-D3(BJ)": 62.6, "r²SCAN-D4": 56.2, "LC-ωPBE-D3(BJ)": 64.4, "ωB97M-V in C-PCM": 54.5}, {"member": "water, helped by NH₃", "note": "Hydrolysis. The cluster's form has NH₂(Ga)(Ga) and OH(Ga) in place of the named form's NH(Ga)(Ga) and OH₂(Ga), since none was found that is clearly lower by ωB97M-V.", "ωB97M-V": 65.1, "PBE0-D3(BJ)": 67.5, "r²SCAN-D4": 58.8, "LC-ωPBE-D3(BJ)": 70.2, "ωB97M-V in C-PCM": 54.1}, {"member": "NH₂OH, by its O", "note": "Binding first. The cluster's form has NH₂(Ga)(Ga) and OH(Ga) in place of the named form's NH(Ga)(Ga) and OH₂(Ga), since none was found that is clearly lower by ωB97M-V.", "ωB97M-V": 57.7, "PBE0-D3(BJ)": 66.7, "r²SCAN-D4": 57.7, "LC-ωPBE-D3(BJ)": 67.1, "ωB97M-V in C-PCM": 61.0}, {"member": "HO₂⁻, keeping its O–O bond", "note": "Binding first. The cluster's form has NH₂(Ga)(Ga) and OH(Ga) in place of the named form's NH(Ga)(Ga) and OH₂(Ga), since none was found that is clearly lower by ωB97M-V.", "ωB97M-V": 71.3, "PBE0-D3(BJ)": 77.5, "r²SCAN-D4": 65.9, "LC-ωPBE-D3(BJ)": 80.4, "ωB97M-V in C-PCM": 64.7}, {"member": "H₂O₂, keeping its O–O bond", "note": "Binding first. The cluster's form has NH₂(Ga)(Ga) and OH(Ga) in place of the named form's NH(Ga)(Ga) and OH₂(Ga), since none was found that is clearly lower by ωB97M-V.", "ωB97M-V": 76.0, "PBE0-D3(BJ)": 76.0, "r²SCAN-D4": 75.1, "LC-ωPBE-D3(BJ)": 81.7, "ωB97M-V in C-PCM": 75.5}, {"member": "acetic acid", "note": "Binding first. The cluster's form has NH₂(Ga)(Ga) and OH(Ga) in place of the named form's NH(Ga)(Ga) and OH₂(Ga), since none was found that is clearly lower by ωB97M-V.", "ωB97M-V": 54.3, "PBE0-D3(BJ)": 52.5, "r²SCAN-D4": 53.5, "LC-ωPBE-D3(BJ)": 58.1, "ωB97M-V in C-PCM": 54.2}, {"member": "oxalic acid", "note": "Binding first. The cluster's form has NH₂(Ga)(Ga) and OH(Ga) in place of the named form's NH(Ga)(Ga) and OH₂(Ga), since none was found that is clearly lower by ωB97M-V. Its record lists a doubt.", "ωB97M-V": 77.1, "PBE0-D3(BJ)": 76.4, "r²SCAN-D4": 77.5, "LC-ωPBE-D3(BJ)": 80.4, "ωB97M-V in C-PCM": 78.0}], "agreement": {"margin": 4.0, "all methods": {"on_each_member's_sign": {"agree": 22, "disagree": 0}, "on_each_pair's_order": {"agree": 96, "disagree": 31, "too_close_to_tell": 104}}, "PBE0-D3(BJ) against ωB97M-V": {"on_each_member's_sign": {"agree": 22, "disagree": 0}, "on_each_pair's_order": {"agree": 110, "disagree": 14, "too_close_to_tell": 107}, "mean_difference": -0.373, "mean_absolute_difference_as_percent_of_the_mean_size": 8.5, "mean_absolute_difference_in_changes_between_members_as_percent_of_their_mean_size": 77.0}, "r²SCAN-D4 against ωB97M-V": {"on_each_member's_sign": {"agree": 22, "disagree": 0}, "on_each_pair's_order": {"agree": 154, "disagree": 0, "too_close_to_tell": 77}, "mean_difference": -1.34, "mean_absolute_difference_as_percent_of_the_mean_size": 2.6, "mean_absolute_difference_in_changes_between_members_as_percent_of_their_mean_size": 20.8}, "LC-ωPBE-D3(BJ) against ωB97M-V": {"on_each_member's_sign": {"agree": 22, "disagree": 0}, "on_each_pair's_order": {"agree": 120, "disagree": 5, "too_close_to_tell": 106}, "mean_difference": 3.36, "mean_absolute_difference_as_percent_of_the_mean_size": 7.8, "mean_absolute_difference_in_changes_between_members_as_percent_of_their_mean_size": 56.3}, "ωB97M-V in C-PCM against ωB97M-V": {"on_each_member's_sign": {"agree": 22, "disagree": 0}, "on_each_pair's_order": {"agree": 144, "disagree": 2, "too_close_to_tell": 85}, "mean_difference": -6.9, "mean_absolute_difference_as_percent_of_the_mean_size": 12.5, "mean_absolute_difference_in_changes_between_members_as_percent_of_their_mean_size": 81.3}}}, {"quantity": "the path's highest free energy above the separate reactants at 25 °C, in kJ/mol", "methods_and_checks": ["Each cluster is a free molecule, whose name gives the bond that breaks after a dash, or as atoms 1 and 2 of its SMILES, and one step's rate isn't a film's etch rate. The functionals' values are def2-TZVPD single points by PySCF 2.15.1, in SMD water unless another continuum is named, on B3LYP-D4's structures, which a learned potential proposed, and with B3LYP-D4's vibrations. Any CCSD(T) is Psi4 1.11's DLPNO, with MP2's correction to the basis limit and ωB97M-V's solvation. The separate reactants are the cluster alone, and the etchant with its waters, each at 1 mol/L but for water, which is pure. Every method's barrier is along the path whose top is the lowest found by ωB97M-V, though it may start from a minimum beside that path, and every method's highest free energy is on that same path, which needn't be the lowest by the other methods. These calculations missed their check against measurements. ωB97M-V's barriers are 13 kJ/mol (17%) off on average for molecules in water, and order 49 of 53 clearly different pairs rightly, but its differences are about as far off as the measured ones are large. Against films' etch rates it's 27 kJ/mol (30%) off for Si, Ge and their compounds, and 44 (54%) too low for metals' oxides. It orders only 24 of 35 clear pairs of films rightly, and wrongly makes nitride faster than silica in dilute HF, and Ge slower than Si in H₂O₂.", "A metal starts with at most four neighbours here, fewer than it has in many solids, and so may react far more easily than its film. Its levels include its uptake of water, which is taken to be fast, so they aren't like for like with a nonmetal's. It can take up only the case's own few waters, which it shares with any second metal, so it may still have too few.", {"for": ["OH⁻", "H₃O⁺ (hydrolysis)", "water, helped by NH₃"], "about": "Water's own path also runs in such a bath, so a barrier above water's doesn't mean that this etchant slows the step."}, {"for": ["two HF", "HF with H₃O⁺", "HF₂⁻ with NH₄⁺", "H₂SO₄", "HCl", "HBr"], "about": "The etchant's parts start together, and the cost of bringing them together from a dilute bath is left out."}], "members": [{"member": "water", "ωB97M-V": 53.2, "PBE0-D3(BJ)": 49.1, "r²SCAN-D4": 42.3, "LC-ωPBE-D3(BJ)": 57.9, "ωB97M-V in C-PCM": 40.8}, {"member": "OH⁻", "ωB97M-V": 6.4, "PBE0-D3(BJ)": 11.5, "r²SCAN-D4": 3.3, "LC-ωPBE-D3(BJ)": 17.7, "ωB97M-V in C-PCM": -7.4}, {"member": "H₃O⁺ (hydrolysis)", "ωB97M-V": 39.5, "PBE0-D3(BJ)": 35.9, "r²SCAN-D4": 33.1, "LC-ωPBE-D3(BJ)": 46.5, "ωB97M-V in C-PCM": 33.8}, {"member": "HF", "ωB97M-V": 24.0, "PBE0-D3(BJ)": 22.3, "r²SCAN-D4": 17.4, "LC-ωPBE-D3(BJ)": 29.8, "ωB97M-V in C-PCM": 11.4}, {"member": "F⁻", "ωB97M-V": 38.3, "PBE0-D3(BJ)": 38.5, "r²SCAN-D4": 30.3, "LC-ωPBE-D3(BJ)": 48.9, "ωB97M-V in C-PCM": 16.7}, {"member": "HF₂⁻", "ωB97M-V": 24.1, "PBE0-D3(BJ)": 25.2, "r²SCAN-D4": 14.6, "LC-ωPBE-D3(BJ)": 37.7, "ωB97M-V in C-PCM": 12.3}, {"member": "two HF", "ωB97M-V": 4.1, "PBE0-D3(BJ)": 14.2, "r²SCAN-D4": 0.1, "LC-ωPBE-D3(BJ)": 15.4, "ωB97M-V in C-PCM": -6.3}, {"member": "HF with H₃O⁺", "ωB97M-V": -6.9, "PBE0-D3(BJ)": 6.3, "r²SCAN-D4": -1.5, "LC-ωPBE-D3(BJ)": 7.2, "ωB97M-V in C-PCM": -17.8}, {"member": "HF₂⁻ with NH₄⁺", "ωB97M-V": 14.1, "PBE0-D3(BJ)": 12.5, "r²SCAN-D4": 8.0, "LC-ωPBE-D3(BJ)": 21.2, "ωB97M-V in C-PCM": 0.1}, {"member": "H₃PO₄", "ωB97M-V": 17.0, "PBE0-D3(BJ)": 11.1, "r²SCAN-D4": 7.5, "LC-ωPBE-D3(BJ)": 18.1, "ωB97M-V in C-PCM": 17.7}, {"member": "H₂PO₄⁻", "ωB97M-V": 18.4, "PBE0-D3(BJ)": 13.8, "r²SCAN-D4": 6.9, "LC-ωPBE-D3(BJ)": 21.2, "ωB97M-V in C-PCM": 2.7}, {"member": "H₂SO₄", "ωB97M-V": -2.5, "PBE0-D3(BJ)": -0.9, "r²SCAN-D4": -1.0, "LC-ωPBE-D3(BJ)": 3.6, "ωB97M-V in C-PCM": -19.4}, {"member": "HCl", "ωB97M-V": 1.3, "PBE0-D3(BJ)": 1.8, "r²SCAN-D4": 1.7, "LC-ωPBE-D3(BJ)": 7.4, "ωB97M-V in C-PCM": -16.5}, {"member": "HBr", "ωB97M-V": 10.8, "PBE0-D3(BJ)": 10.1, "r²SCAN-D4": 9.9, "LC-ωPBE-D3(BJ)": 16.7, "ωB97M-V in C-PCM": -5.8}, {"member": "Cl⁻", "ωB97M-V": 53.1, "PBE0-D3(BJ)": 49.8, "r²SCAN-D4": 43.5, "LC-ωPBE-D3(BJ)": 60.8, "ωB97M-V in C-PCM": 36.3}, {"member": "NH₃", "ωB97M-V": 37.0, "PBE0-D3(BJ)": 36.1, "r²SCAN-D4": 28.4, "LC-ωPBE-D3(BJ)": 43.9, "ωB97M-V in C-PCM": 28.2}, {"member": "water, helped by NH₃", "ωB97M-V": 39.1, "PBE0-D3(BJ)": 34.4, "r²SCAN-D4": 24.1, "LC-ωPBE-D3(BJ)": 42.9, "ωB97M-V in C-PCM": 28.2}, {"member": "NH₂OH, by its O", "ωB97M-V": 44.4, "PBE0-D3(BJ)": 43.1, "r²SCAN-D4": 33.0, "LC-ωPBE-D3(BJ)": 49.5, "ωB97M-V in C-PCM": 40.7}, {"member": "HO₂⁻, keeping its O–O bond", "ωB97M-V": 30.4, "PBE0-D3(BJ)": 33.7, "r²SCAN-D4": 21.9, "LC-ωPBE-D3(BJ)": 43.1, "ωB97M-V in C-PCM": 11.0}, {"member": "H₂O₂, keeping its O–O bond", "ωB97M-V": 64.3, "PBE0-D3(BJ)": 62.7, "r²SCAN-D4": 52.6, "LC-ωPBE-D3(BJ)": 72.9, "ωB97M-V in C-PCM": 55.5}, {"member": "acetic acid", "ωB97M-V": 33.5, "PBE0-D3(BJ)": 30.6, "r²SCAN-D4": 23.6, "LC-ωPBE-D3(BJ)": 40.8, "ωB97M-V in C-PCM": 26.2}, {"member": "oxalic acid", "ωB97M-V": -3.3, "PBE0-D3(BJ)": 1.4, "r²SCAN-D4": -7.9, "LC-ωPBE-D3(BJ)": 5.9, "ωB97M-V in C-PCM": 1.0}], "agreement": {"margin": 4.0, "all methods": {"on_each_member's_sign": {"agree": 13, "disagree": 6, "too_close_to_tell": 3}, "on_each_pair's_order": {"agree": 173, "disagree": 16, "too_close_to_tell": 42}}, "PBE0-D3(BJ) against ωB97M-V": {"on_each_member's_sign": {"agree": 18, "disagree": 1, "too_close_to_tell": 3}, "on_each_pair's_order": {"agree": 194, "disagree": 3, "too_close_to_tell": 34}, "mean_difference": 0.132, "mean_absolute_difference_as_percent_of_the_mean_size": 13.6, "mean_absolute_difference_in_changes_between_members_as_percent_of_their_mean_size": 21.5}, "r²SCAN-D4 against ωB97M-V": {"on_each_member's_sign": {"agree": 16, "disagree": 0, "too_close_to_tell": 6}, "on_each_pair's_order": {"agree": 200, "disagree": 0, "too_close_to_tell": 31}, "mean_difference": -6.75, "mean_absolute_difference_as_percent_of_the_mean_size": 28.8, "mean_absolute_difference_in_changes_between_members_as_percent_of_their_mean_size": 23.5}, "LC-ωPBE-D3(BJ) against ωB97M-V": {"on_each_member's_sign": {"agree": 18, "disagree": 1, "too_close_to_tell": 3}, "on_each_pair's_order": {"agree": 195, "disagree": 0, "too_close_to_tell": 36}, "mean_difference": 7.67, "mean_absolute_difference_as_percent_of_the_mean_size": 29.8, "mean_absolute_difference_in_changes_between_members_as_percent_of_their_mean_size": 16.7}, "ωB97M-V in C-PCM against ωB97M-V": {"on_each_member's_sign": {"agree": 14, "disagree": 3, "too_close_to_tell": 5}, "on_each_pair's_order": {"agree": 191, "disagree": 9, "too_close_to_tell": 31}, "mean_difference": -11.4, "mean_absolute_difference_as_percent_of_the_mean_size": 46.1, "mean_absolute_difference_in_changes_between_members_as_percent_of_their_mean_size": 30.0}}}, {"quantity": "the free energy of the whole reaction with the neutral reagent, between separate molecules with no explicit water at 25 °C, in kJ/mol", "methods_and_checks": ["Each cluster is a free molecule, whose name gives the bond that breaks after a dash, or as atoms 1 and 2 of its SMILES, and one step's rate isn't a film's etch rate. The functionals' values are def2-TZVPD single points by PySCF 2.15.1, in SMD water unless another continuum is named, on B3LYP-D4's structures, which a learned potential proposed, and with B3LYP-D4's vibrations. Any CCSD(T) is Psi4 1.11's DLPNO, with MP2's correction to the basis limit and ωB97M-V's solvation. The separate reactants are the cluster alone, and the etchant with its waters, each at 1 mol/L but for water, which is pure.", "Against eight measured equilibria, ωB97M-V's net reactions are 28 kJ/mol (109%) too favourable for the four in which HF replaces a borate's OH, and 6 (47%) off on average for the rest.", {"for": ["HF"], "about": "Against the NBS tables (Wagman et al., J. Phys. Chem. Ref. Data 11, Suppl. 2, 1982), ωB97M-V in SMD hydrates a lone HF 14 kJ/mol (43%) too weakly, and a water 4 kJ/mol (16%) too strongly, which by itself makes the side with HF too high."}], "members": [{"member": "water", "note": "The form of [OH][Ga]([OH])(<-[OH2])[NH][Ga]([OH])([OH])<-[OH2] that is used has NH₂(Ga)(Ga) and OH(Ga) in place of the named form's NH(Ga)(Ga) and OH₂(Ga), since none was found that is clearly lower by ωB97M-V. The form of [NH2][Ga]([OH])([OH])<-[OH2] that is used has NH₃(Ga) and OH(Ga) in place of the named form's NH₂(Ga) and OH₂(Ga), since none was found that is clearly lower by ωB97M-V.", "ωB97M-V": -13.1, "PBE0-D3(BJ)": -6.6, "r²SCAN-D4": -8.3, "LC-ωPBE-D3(BJ)": -10.7, "CCSD(T)": -15.6, "ωB97M-V in C-PCM": -5.0}, {"member": "HF", "note": "The form of [OH][Ga]([OH])(<-[OH2])[NH][Ga]([OH])([OH])<-[OH2] that is used has NH₂(Ga)(Ga) and OH(Ga) in place of the named form's NH(Ga)(Ga) and OH₂(Ga), since none was found that is clearly lower by ωB97M-V. The form of [NH2][Ga]([OH])([OH])<-[OH2] that is used has NH₃(Ga) and OH(Ga) in place of the named form's NH₂(Ga) and OH₂(Ga), since none was found that is clearly lower by ωB97M-V.", "ωB97M-V": -54.0, "PBE0-D3(BJ)": -46.7, "r²SCAN-D4": -50.9, "LC-ωPBE-D3(BJ)": -52.5, "CCSD(T)": -53.6, "ωB97M-V in C-PCM": -43.9}, {"member": "H₃PO₄", "note": "The form of [OH][Ga]([OH])(<-[OH2])[NH][Ga]([OH])([OH])<-[OH2] that is used has NH₂(Ga)(Ga) and OH(Ga) in place of the named form's NH(Ga)(Ga) and OH₂(Ga), since none was found that is clearly lower by ωB97M-V. The form of [NH2][Ga]([OH])([OH])<-[OH2] that is used has NH₃(Ga) and OH(Ga) in place of the named form's NH₂(Ga) and OH₂(Ga), since none was found that is clearly lower by ωB97M-V.", "ωB97M-V": -48.5, "PBE0-D3(BJ)": -45.5, "r²SCAN-D4": -45.5, "LC-ωPBE-D3(BJ)": -48.8, "CCSD(T)": -50.1, "ωB97M-V in C-PCM": -45.3}, {"member": "H₂SO₄", "note": "The form of [OH][Ga]([OH])(<-[OH2])[NH][Ga]([OH])([OH])<-[OH2] that is used has NH₂(Ga)(Ga) and OH(Ga) in place of the named form's NH(Ga)(Ga) and OH₂(Ga), since none was found that is clearly lower by ωB97M-V. The form of O=S(=O)(O)[O][Ga]([OH])([OH])<-[OH2] that is used has O(S) and OH₂(Ga) in place of the named form's OH(Ga) and OH(S), since none was found that is clearly lower by ωB97M-V. The form of [NH2][Ga]([OH])([OH])<-[OH2] that is used has NH₃(Ga) and OH(Ga) in place of the named form's NH₂(Ga) and OH₂(Ga), since none was found that is clearly lower by ωB97M-V.", "ωB97M-V": -67.3, "PBE0-D3(BJ)": -64.2, "r²SCAN-D4": -62.7, "LC-ωPBE-D3(BJ)": -67.5, "CCSD(T)": -66.4, "ωB97M-V in C-PCM": -44.1}, {"member": "HCl", "note": "The form of [OH][Ga]([OH])(<-[OH2])[NH][Ga]([OH])([OH])<-[OH2] that is used has NH₂(Ga)(Ga) and OH(Ga) in place of the named form's NH(Ga)(Ga) and OH₂(Ga), since none was found that is clearly lower by ωB97M-V. The form of [NH2][Ga]([OH])([OH])<-[OH2] that is used has NH₃(Ga) and OH(Ga) in place of the named form's NH₂(Ga) and OH₂(Ga), since none was found that is clearly lower by ωB97M-V.", "ωB97M-V": -77.1, "PBE0-D3(BJ)": -74.9, "r²SCAN-D4": -72.7, "LC-ωPBE-D3(BJ)": -73.8, "CCSD(T)": -78.5, "ωB97M-V in C-PCM": -66.6}, {"member": "HBr", "note": "The form of [OH][Ga]([OH])(<-[OH2])[NH][Ga]([OH])([OH])<-[OH2] that is used has NH₂(Ga)(Ga) and OH(Ga) in place of the named form's NH(Ga)(Ga) and OH₂(Ga), since none was found that is clearly lower by ωB97M-V. The form of [NH2][Ga]([OH])([OH])<-[OH2] that is used has NH₃(Ga) and OH(Ga) in place of the named form's NH₂(Ga) and OH₂(Ga), since none was found that is clearly lower by ωB97M-V.", "ωB97M-V": -84.9, "PBE0-D3(BJ)": -84.0, "r²SCAN-D4": -80.4, "LC-ωPBE-D3(BJ)": -81.8, "CCSD(T)": -86.0, "ωB97M-V in C-PCM": -74.8}, {"member": "NH₃", "note": "The form of [OH][Ga]([OH])(<-[OH2])[NH][Ga]([OH])([OH])<-[OH2] that is used has NH₂(Ga)(Ga) and OH(Ga) in place of the named form's NH(Ga)(Ga) and OH₂(Ga), since none was found that is clearly lower by ωB97M-V. The form of [NH2][Ga]([OH])([OH])<-[OH2] that is used has NH₃(Ga) and OH(Ga) in place of the named form's NH₂(Ga) and OH₂(Ga), since none was found that is clearly lower by ωB97M-V.", "ωB97M-V": -52.2, "PBE0-D3(BJ)": -49.7, "r²SCAN-D4": -49.0, "LC-ωPBE-D3(BJ)": -55.7, "CCSD(T)": -56.2, "ωB97M-V in C-PCM": -42.9}, {"member": "NH₂OH, by its O", "note": "The form of [OH][Ga]([OH])(<-[OH2])[NH][Ga]([OH])([OH])<-[OH2] that is used has NH₂(Ga)(Ga) and OH(Ga) in place of the named form's NH(Ga)(Ga) and OH₂(Ga), since none was found that is clearly lower by ωB97M-V. The form of N[O][Ga]([OH])([OH])<-[OH2] that is used has NH₃(O) and OH(Ga) in place of the named form's NH₂(O) and OH₂(Ga), since none was found that is clearly lower by ωB97M-V. The form of [NH2][Ga]([OH])([OH])<-[OH2] that is used has NH₃(Ga) and OH(Ga) in place of the named form's NH₂(Ga) and OH₂(Ga), since none was found that is clearly lower by ωB97M-V.", "ωB97M-V": -34.0, "PBE0-D3(BJ)": -32.9, "r²SCAN-D4": -35.5, "LC-ωPBE-D3(BJ)": -36.6, "CCSD(T)": -36.1, "ωB97M-V in C-PCM": -30.5}, {"member": "H₂O₂, keeping its O–O bond", "note": "The form of [OH][Ga]([OH])(<-[OH2])[NH][Ga]([OH])([OH])<-[OH2] that is used has NH₂(Ga)(Ga) and OH(Ga) in place of the named form's NH(Ga)(Ga) and OH₂(Ga), since none was found that is clearly lower by ωB97M-V. The form of [NH2][Ga]([OH])([OH])<-[OH2] that is used has NH₃(Ga) and OH(Ga) in place of the named form's NH₂(Ga) and OH₂(Ga), since none was found that is clearly lower by ωB97M-V.", "ωB97M-V": -2.1, "PBE0-D3(BJ)": 5.5, "r²SCAN-D4": 0.4, "LC-ωPBE-D3(BJ)": 2.0, "CCSD(T)": -5.9, "ωB97M-V in C-PCM": 6.5}, {"member": "acetic acid", "note": "The form of [OH][Ga]([OH])(<-[OH2])[NH][Ga]([OH])([OH])<-[OH2] that is used has NH₂(Ga)(Ga) and OH(Ga) in place of the named form's NH(Ga)(Ga) and OH₂(Ga), since none was found that is clearly lower by ωB97M-V. The form of [NH2][Ga]([OH])([OH])<-[OH2] that is used has NH₃(Ga) and OH(Ga) in place of the named form's NH₂(Ga) and OH₂(Ga), since none was found that is clearly lower by ωB97M-V.", "ωB97M-V": -27.1, "PBE0-D3(BJ)": -24.8, "r²SCAN-D4": -26.6, "LC-ωPBE-D3(BJ)": -26.1, "CCSD(T)": -26.8, "ωB97M-V in C-PCM": -23.4}, {"member": "oxalic acid", "note": "The form of [OH][Ga]([OH])(<-[OH2])[NH][Ga]([OH])([OH])<-[OH2] that is used has NH₂(Ga)(Ga) and OH(Ga) in place of the named form's NH(Ga)(Ga) and OH₂(Ga), since none was found that is clearly lower by ωB97M-V. The form of [NH2][Ga]([OH])([OH])<-[OH2] that is used has NH₃(Ga) and OH(Ga) in place of the named form's NH₂(Ga) and OH₂(Ga), since none was found that is clearly lower by ωB97M-V.", "ωB97M-V": -36.5, "PBE0-D3(BJ)": -33.6, "r²SCAN-D4": -34.7, "LC-ωPBE-D3(BJ)": -34.8, "CCSD(T)": -36.7, "ωB97M-V in C-PCM": -30.5}], "agreement": {"margin": 4.0, "all methods": {"on_each_member's_sign": {"agree": 10, "disagree": 1}, "on_each_pair's_order": {"agree": 48, "disagree": 0, "too_close_to_tell": 7}}, "PBE0-D3(BJ) against ωB97M-V": {"on_each_member's_sign": {"agree": 10, "disagree": 0, "too_close_to_tell": 1}, "on_each_pair's_order": {"agree": 51, "disagree": 0, "too_close_to_tell": 4}, "mean_difference": 3.58, "mean_absolute_difference_as_percent_of_the_mean_size": 7.9, "mean_absolute_difference_in_changes_between_members_as_percent_of_their_mean_size": 8.7}, "r²SCAN-D4 against ωB97M-V": {"on_each_member's_sign": {"agree": 10, "disagree": 0, "too_close_to_tell": 1}, "on_each_pair's_order": {"agree": 52, "disagree": 0, "too_close_to_tell": 3}, "mean_difference": 2.81, "mean_absolute_difference_as_percent_of_the_mean_size": 6.8, "mean_absolute_difference_in_changes_between_members_as_percent_of_their_mean_size": 7.1}, "LC-ωPBE-D3(BJ) against ωB97M-V": {"on_each_member's_sign": {"agree": 10, "disagree": 0, "too_close_to_tell": 1}, "on_each_pair's_order": {"agree": 51, "disagree": 0, "too_close_to_tell": 4}, "mean_difference": 0.955, "mean_absolute_difference_as_percent_of_the_mean_size": 4.8, "mean_absolute_difference_in_changes_between_members_as_percent_of_their_mean_size": 9.2}, "CCSD(T) against ωB97M-V": {"on_each_member's_sign": {"agree": 10, "disagree": 0, "too_close_to_tell": 1}, "on_each_pair's_order": {"agree": 51, "disagree": 0, "too_close_to_tell": 4}, "mean_difference": -1.37, "mean_absolute_difference_as_percent_of_the_mean_size": 3.7, "mean_absolute_difference_in_changes_between_members_as_percent_of_their_mean_size": 6.4}, "ωB97M-V in C-PCM against ωB97M-V": {"on_each_member's_sign": {"agree": 10, "disagree": 0, "too_close_to_tell": 1}, "on_each_pair's_order": {"agree": 48, "disagree": 0, "too_close_to_tell": 7}, "mean_difference": 8.75, "mean_absolute_difference_as_percent_of_the_mean_size": 19.4, "mean_absolute_difference_in_changes_between_members_as_percent_of_their_mean_size": 18.5}}}]}